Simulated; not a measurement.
{"material": "amorphous Nd₀.₆Si₀.₄O₁.₇ on 4H-SiC", "family": "amorphous insulators on GaN and silicon carbide", "design": {"channel": "4H-SiC", "host": "Nd", "guest": "Si", "share": 0.4, "nitrogen": 0}, "what": "one cell of amorphous Nd₀.₆Si₀.₄O₁.₇", "formula": "Nd22O63Si15", "method": "Quenched from the melt with the learned potential PET-MAD, which also gave the vibrations, and relaxed with its cell in r²SCAN (our DFT code). The gap with vibrations is from one snapshot, so its difference from the gap at rest is noisy. A gap is at Γ. It passes over one filled level for every 20 anions, and up to as many empty ones that are spread over fewer than ten atoms. The optical permittivity is from r²SCAN in VASP.", "check_against_measurements": {"summary": "Barriers for holes were compared with 18 photoemission values from three groups, mostly of simple oxides on GaN. A change of insulator within one group's values was 0.63 eV off, against 1.03 eV for predicting no change, but among the metal oxides alone it was hardly better than predicting no change. Barriers for electrons failed the same check (1.6 eV off, no better than no change), and oxynitrides, the interface's own dipole and the other properties are unchecked.", "properties": {"barrier for holes": {"bar": "missed, with an error in a change of 0.63 eV, where 0.5 was allowed and predicting no change gives 1.03", "least_change_taken_as_resolved": "0.65 eV"}}, "failed": {"barrier for electrons": "an error in a change of 1.63 eV, against a bar of 0.50 and 1.60 for predicting no change"}}, "known_limit": "Against 12 measured cases on GaN and SiC, ten of this method's conduction edges were within about 0.8 eV, as often high as low. MgO's was about 3 eV too low, and that of an oxide of Al and Ti 1.5 eV too high. So a change in the barrier for electrons between insulators was no better than predicting none. Where our DFT code holds a lanthanide's 4f shell in the core, it uses pslibrary's PAW files with an added f projector. That projector was set by agreement with VASP, so a repeat in VASP isn't wholly independent.", "caveats": ["The learned potential treated Nd as La. DFT has Nd with its 4f shell in the core, so the edges leave out any 4f levels.", "By our own rule, a cell is partly crystallised if its cations' strongest Bragg peak is over half a perfect crystal's. Glassy ones have 0.15 to 0.4 of it, and some lie between.", "The hybrid's gaps of these glasses can miss those of real films by about 2 eV either way. Silica's is 9.9 eV against a measured 8.9 (Afanas'ev and Stesmans, 2000), and MgO's barriers on GaN are 2.3 eV for holes and 0.1 for electrons, against a measured 1.2 and 2.8 (Supardan and colleagues, 2019)."], "quench_ps": 14.4, "partly_crystallised": false, "density_g_cm3": 5.435, "optical_permittivity_zz": 3.51, "gap_ev": {"r2scan": 4.664, "hse06": 5.68, "dielectric_dependent_pbe0": 6.74, "dielectric_dependent_pbe0_with_vibrations": 6.281}, "cations": {"Nd": {"anions_around": 7.591, "median_bond_angstrom": 2.477}, "Si": {"anions_around": 4.0, "median_bond_angstrom": 1.626}}, "largest_force_left_ev_angstrom": 0.022, "structure_from_learned_potential": {"lattice_angstrom": [[11.417, 0.0, 0.0], [0.0, 11.417, 0.0], [0.0, 0.0, 11.417]], "sites_fractional": [["O", 0.1943, 0.8285, 0.738], ["Nd", 0.3506, 0.9333, 0.6383], ["Nd", 0.4019, 0.5932, 0.7714], ["O", 0.9146, 0.8437, 0.0173], ["Nd", 0.7639, 0.9953, 0.531], ["O", 0.8961, 0.3751, 0.9455], ["O", 0.2023, 0.6709, 0.5005], ["Nd", 0.0155, 0.7569, 0.6077], ["O", 0.8871, 0.0309, 0.3701], ["Si", 0.5625, 0.0766, 0.3429], ["Nd", 0.8398, 0.5711, 0.8201], ["O", 0.2424, 0.7722, 0.2947], ["O", 0.8899, 0.1927, 0.5341], ["O", 0.6724, 0.744, 0.1548], ["O", 0.0832, 0.3501, 0.6161], ["Nd", 0.2514, 0.2797, 0.4915], ["O", 0.2141, 0.5465, 0.1253], ["O", 0.5159, 0.339, 0.0409], ["Nd", 0.3555, 0.2325, 0.8186], ["O", 0.7546, 0.612, 0.3575], ["O", 0.0805, 0.3836, 0.3827], ["Nd", 0.7849, 0.5547, 0.1496], ["O", 0.1954, 0.8989, 0.4836], ["O", 0.0698, 0.9896, 0.8602], ["O", 0.8872, 0.5972, 0.6381], ["O", 0.2914, 0.9594, 0.8996], ["O", 0.1078, 0.2819, 0.1693], ["O", 0.4775, 0.0743, 0.7071], ["O", 0.7025, 0.7996, 0.8059], ["Si", 0.6637, 0.3269, 0.3294], ["Si", 0.9977, 0.7472, 0.9576], ["Si", 0.4504, 0.4876, 0.3698], ["O", 0.4909, 0.1062, 0.2259], ["O", 0.2843, 0.1741, 0.332], ["O", 0.6634, 0.1814, 0.3417], ["O", 0.6604, 0.1765, 0.6096], ["Si", 0.5241, 0.1511, 0.5984], ["O", 0.4778, 0.7883, 0.7398], ["Nd", 0.3529, 0.6825, 0.1256], ["O", 0.6867, 0.2868, 0.9071], ["O", 0.4518, 0.2743, 0.5968], ["O", 0.9764, 0.6134, 0.4349], ["O", 0.921, 0.7175, 0.2398], ["Si", 0.1708, 0.8884, 0.8633], ["Nd", 0.844, 0.9116, 0.1996], ["O", 0.0185, 0.0256, 0.1605], ["Si", 0.6125, 0.7552, 0.7012], ["Nd", 0.6337, 0.1619, 0.0801], ["Nd", 0.0911, 0.4436, 0.0055], ["O", 0.2582, 0.2798, 0.9929], ["Si", 0.134, 0.3927, 0.7425], ["Si", 0.2643, 0.7816, 0.4366], ["O", 0.7148, 0.3594, 0.2031], ["Nd", 0.9123, 0.428, 0.5269], ["O", 0.6713, 0.5141, 0.9668], ["O", 0.6357, 0.9543, 0.3391], ["Si", 0.9456, 0.1522, 0.4105], ["Si", 0.824, 0.2952, 0.853], ["O", 0.2614, 0.0592, 0.105], ["O", 0.8522, 0.8081, 0.4434], ["O", 0.138, 0.7876, 0.9642], ["O", 0.4012, 0.8015, 0.4687], ["Si", 0.3616, 0.0008, 0.0227], ["Nd", 0.5898, 0.7432, 0.3845], ["O", 0.6422, 0.8181, 0.5782], ["O", 0.9175, 0.9512, 0.6548], ["Nd", 0.5924, 0.8088, 0.9906], ["O", 0.4373, 0.653, 0.949], ["Nd", 0.3467, 0.2745, 0.1723], ["Nd", 0.0428, 0.1287, 0.6735], ["O", 0.8771, 0.1637, 0.8426], ["Nd", 0.8479, 0.9499, 0.8527], ["Nd", 0.0866, 0.1416, 0.0129], ["Nd", 0.615, 0.4049, 0.6204], ["O", 0.4175, 0.8833, 0.0778], ["O", 0.1119, 0.2752, 0.8236], ["O", 0.9702, 0.4574, 0.1999], ["O", 0.2753, 0.414, 0.7311], ["Nd", 0.1392, 0.575, 0.3165], ["O", 0.9606, 0.7554, 0.819], ["O", 0.073, 0.5057, 0.8006], ["Si", 0.8738, 0.6892, 0.3715], ["O", 0.7237, 0.3808, 0.4451], ["O", 0.8093, 0.3726, 0.7318], ["O", 0.9626, 0.6182, 0.0022], ["O", 0.4946, 0.5279, 0.498], ["Nd", 0.1737, 0.0099, 0.2956], ["O", 0.3159, 0.4424, 0.3575], ["O", 0.2441, 0.1272, 0.6583], ["O", 0.5231, 0.3668, 0.33], ["O", 0.5114, 0.4114, 0.8203], ["Si", 0.5924, 0.3998, 0.9386], ["O", 0.4968, 0.0779, 0.4735], ["O", 0.4734, 0.5956, 0.2784], ["Si", 0.0182, 0.3393, 0.2621], ["O", 0.7156, 0.9849, 0.0266], ["O", 0.0829, 0.1343, 0.4422], ["O", 0.4562, 0.0972, 0.9802], ["O", 0.6149, 0.6111, 0.7054], ["O", 0.9189, 0.2484, 0.3069]]}, "structure_after_r2scan": {"lattice_angstrom": [[11.468, 0.19, -0.243], [0.19, 10.841, -0.053], [-0.243, -0.053, 11.319]], "sites_fractional": [["O", 0.211, 0.798, 0.7406], ["Nd", 0.3497, 0.9375, 0.6462], ["Nd", 0.3959, 0.6002, 0.7634], ["O", 0.9367, 0.8678, 0.0143], ["Nd", 0.7612, 0.0002, 0.518], ["O", 0.8867, 0.3856, 0.9599], ["O", 0.2172, 0.66, 0.5011], ["Nd", 0.0261, 0.7495, 0.6224], ["O", 0.8823, 0.0292, 0.3642], ["Si", 0.5453, 0.0724, 0.3424], ["Nd", 0.8383, 0.5768, 0.8175], ["O", 0.2483, 0.7774, 0.2983], ["O", 0.8859, 0.195, 0.5325], ["O", 0.7066, 0.7324, 0.1461], ["O", 0.0722, 0.3581, 0.6136], ["Nd", 0.2457, 0.2874, 0.4986], ["O", 0.2187, 0.5351, 0.1299], ["O", 0.5047, 0.3494, 0.0345], ["Nd", 0.3533, 0.2404, 0.8249], ["O", 0.7875, 0.5792, 0.3454], ["O", 0.0889, 0.3928, 0.3834], ["Nd", 0.7943, 0.535, 0.137], ["O", 0.2007, 0.9006, 0.4921], ["O", 0.0836, 0.9831, 0.8464], ["O", 0.8781, 0.6, 0.632], ["O", 0.3042, 0.9433, 0.8963], ["O", 0.1103, 0.274, 0.1686], ["O", 0.4749, 0.0835, 0.7128], ["O", 0.7111, 0.7869, 0.8157], ["Si", 0.6596, 0.3208, 0.3272], ["Si", 0.0049, 0.7507, 0.9599], ["Si", 0.4517, 0.4955, 0.3624], ["O", 0.4772, 0.115, 0.2224], ["O", 0.28, 0.1795, 0.3373], ["O", 0.6561, 0.1688, 0.3465], ["O", 0.6548, 0.1723, 0.6108], ["Si", 0.5172, 0.1543, 0.599], ["O", 0.4857, 0.7968, 0.7478], ["Nd", 0.3446, 0.6859, 0.1205], ["O", 0.6836, 0.2856, 0.917], ["O", 0.4472, 0.2878, 0.5903], ["O", 0.9872, 0.6353, 0.4463], ["O", 0.9475, 0.7223, 0.2425], ["Si", 0.1833, 0.8733, 0.8608], ["Nd", 0.8449, 0.9083, 0.1914], ["O", 0.0204, 0.0311, 0.1729], ["Si", 0.616, 0.7565, 0.7052], ["Nd", 0.6193, 0.1608, 0.0809], ["Nd", 0.0895, 0.4388, 0.0058], ["O", 0.2479, 0.2761, 0.994], ["Si", 0.1206, 0.4019, 0.7436], ["Si", 0.2749, 0.7785, 0.4441], ["O", 0.7112, 0.3427, 0.1996], ["Nd", 0.905, 0.439, 0.5066], ["O", 0.6628, 0.5278, 0.9615], ["O", 0.6125, 0.94, 0.3382], ["Si", 0.9449, 0.1513, 0.4106], ["Si", 0.8186, 0.2966, 0.8655], ["O", 0.2589, 0.0377, 0.104], ["O", 0.8075, 0.8074, 0.4078], ["O", 0.1488, 0.7759, 0.9672], ["O", 0.4102, 0.8016, 0.4816], ["Si", 0.3675, 0.9941, 0.0244], ["Nd", 0.6028, 0.7337, 0.3971], ["O", 0.6492, 0.8259, 0.5872], ["O", 0.9168, 0.9451, 0.6475], ["Nd", 0.5975, 0.7831, 0.9894], ["O", 0.4293, 0.6478, 0.948], ["Nd", 0.3365, 0.2867, 0.1794], ["Nd", 0.0397, 0.132, 0.6744], ["O", 0.882, 0.1607, 0.8554], ["Nd", 0.8435, 0.9487, 0.8484], ["Nd", 0.0867, 0.1245, 0.0144], ["Nd", 0.6172, 0.4037, 0.6208], ["O", 0.4391, 0.8777, 0.082], ["O", 0.096, 0.2816, 0.8254], ["O", 0.9818, 0.4635, 0.195], ["O", 0.2613, 0.4252, 0.7377], ["Nd", 0.1362, 0.588, 0.3122], ["O", 0.9635, 0.7593, 0.8199], ["O", 0.0586, 0.5204, 0.8041], ["Si", 0.88, 0.6893, 0.3609], ["O", 0.7169, 0.3772, 0.4466], ["O", 0.7988, 0.3732, 0.7416], ["O", 0.9585, 0.6227, 0.0054], ["O", 0.5118, 0.5403, 0.4862], ["Nd", 0.1771, 0.0096, 0.3004], ["O", 0.3183, 0.451, 0.3568], ["O", 0.2417, 0.135, 0.6635], ["O", 0.5202, 0.3671, 0.3165], ["O", 0.5057, 0.4108, 0.8114], ["Si", 0.5842, 0.407, 0.9363], ["O", 0.4845, 0.0772, 0.4739], ["O", 0.4724, 0.6073, 0.2691], ["Si", 0.0271, 0.3394, 0.2626], ["O", 0.7142, 0.9814, 0.0225], ["O", 0.0814, 0.1316, 0.4495], ["O", 0.4474, 0.1023, 0.9798], ["O", 0.6149, 0.606, 0.7039], ["O", 0.9222, 0.2599, 0.3111]]}, "run_times": ["r²SCAN and HSE06 on the channel's crystal in our DFT code (8 atoms): 8 s on 16 vCPUs (Intel Xeon).", "melt, quench and vibrations of the glass with PET-MAD, 6 runs (100 atoms): 1,886 to 2,344 s each on 4 vCPUs (AMD EPYC).", "r²SCAN relaxation of the glass in our DFT code, 6 runs (100 atoms): 106 to 655 s each on 16 vCPUs (AMD EPYC, Intel Xeon).", "levels of the glass in our DFT code, once with HSE06 and twice with dielectric-dependent PBE0, 6 runs (100 atoms): 160 to 350 s each on 16 vCPUs (AMD EPYC, Intel Xeon).", "melt and quench of the insulator on the channel with PET-MAD, 10 runs (280 atoms): 775 to 2,357 s each on 16 vCPUs (AMD EPYC, Intel Xeon).", "r²SCAN relaxation of the stack in our DFT code, 10 runs (376 atoms): 218 to 390 s each on 16 vCPUs (AMD EPYC, Intel Xeon)."]}